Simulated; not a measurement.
{"formula": "LaY2Ni4Al2", "space_group": "C2/m", "property": "Bader charges", "method": {"name": "r²SCAN, with Bader's analysis of the density", "program": "our DFT code", "known_error": "In our tests on over 100 crystals, our DFT code's and VASP's mean charges of an element differed by 0.01 e in the median, and by about 0.3 e at most, in perchlorates, where our DFT code's match a calculation with all the electrons."}, "notes": ["A Bader charge is not an oxidation state: in a salt it's usually smaller, and in an alloy it also counts how the atoms share the space.", "Our own script averages the atoms' charges, and gives any maximum of the density on a bond between two like atoms of a non-metal or metalloid to those atoms.", "Electrons between the atoms, as in an electride, count as an atom's unless the density has a maximum there."], "structure": {"cell": {"a": 10.029, "b": 4.153, "c": 8.114, "beta": 98.19}, "sites": [["La", "2a", 0, 0, 0], ["Y", "4i", 0.374, 0, 0.6149], ["Ni", "4i", 0.0862, 0, 0.6307], ["Ni", "4i", 0.2603, 0, 0.9116], ["Al", "4i", 0.3205, 0, 0.2201]], "relaxed_in": "r²SCAN", "starting_structure": "a calculated one from the Open Quantum Materials Database"}, "values": {"mean_charges_e": {"La": 1.35, "Y": 1.52, "Ni": -1.54, "Al": 0.88}, "mean_basin_volumes_Å3": {"La": 22.7, "Y": 16.6, "Ni": 21.1, "Al": 13.6}}, "ground_state": {"method": "r²SCAN", "program": "our DFT code", "energy_above_hull_meV_per_atom": 0, "magnetic_order": "none"}, "run_times": {"this_property": ["Our DFT code, r²SCAN single point with Bader charges (9 atoms, 576 k-points): 20 s on 16 vCPUs (AMD EPYC)."]}}